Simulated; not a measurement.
{"formula": "Na3CeI6", "space_group": "C2", "property": "Bader charges", "method": {"name": "r²SCAN+U (U = 1 eV on Ce), with Bader's analysis of the density", "program": "our DFT code", "known_error": "In our tests on over 100 crystals, our DFT code's and VASP's mean charges of an element differed by 0.01 e in the median, and by about 0.3 e at most, in perchlorates, where our DFT code's match a calculation with all the electrons."}, "notes": ["A Bader charge is not an oxidation state: in a salt it's usually smaller, and in an alloy it also counts how the atoms share the space.", "Our own script averages the atoms' charges, and gives any maximum of the density on a bond between two like atoms of a non-metal or metalloid to those atoms.", "The values leave out spin–orbit coupling.", "The remaining notes are on the crystal's structure and ground state.", "In our tests on UO₂, CeO₂ and CeF₃, the gap in r²SCAN+U was about 1 to 3 eV too narrow (against the measured gaps in Chen and Kaltsoyannis, J. Phys. Chem. C 126, 11426, 2022; Lukens et al., Chemical Science, 2023; and Itoh et al., Journal of Luminescence, 2009).", "r²SCAN+U can choose the wrong magnetic order, or give one to a crystal that really has none."], "caution": "The crystal's structure or ground state is in some doubt; see the notes after the results.", "structure": {"cell": {"a": 7.965, "b": 13.713, "c": 7.917, "beta": 109.85}, "sites": [["Na", "2a", 0, 0, 0], ["Na", "2a", 0, 0.3342, 0], ["Na", "2b", 0, 0.8351, 0.5], ["Ce", "2a", 0, 0.6652, 0], ["I", "4c", 0.2402, 0.8294, 0.2463], ["I", "4c", 0.2445, 0.6695, 0.7585], ["I", "4c", 0.2474, 0.5017, 0.2415]], "relaxed_in": "r²SCAN+U (U = 1 eV on Ce)", "starting_structure": "a guess, made by putting other elements into another crystal's structure, and relaxing or resizing it with learned potentials"}, "values": {"mean_charges_e": {"Na": 0.87, "Ce": 1.88, "I": -0.75}, "mean_basin_volumes_Å3": {"Na": 10.5, "Ce": 22.4, "I": 57.2}}, "ground_state": {"method": "r²SCAN+U", "program": "our DFT code", "energy_above_hull_meV_per_atom": 5, "magnetic_order": "ferromagnetic", "kind_of_order_is_decided_in_this_method": false}, "notes_on_the_results": {"notes": ["The basins leave out 2% of the cell, where the density is under 0.001 electrons per bohr³.", "The remaining notes are on the crystal's structure and ground state.", "The magnetic order is undecided, since the lowest states are too close to rank with confidence. The spins lie 7.9 Å or more apart and hardly couple, so they would be paramagnetic at all but the lowest temperatures."]}, "run_times": {"this_property": ["Our DFT code, r²SCAN+U single point with Bader charges (10 atoms, 96 k-points, spin-polarised): 77 s on 16 vCPUs (Intel Xeon)."]}}